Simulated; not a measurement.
{"material": "amorphous Si₆₆Ca₃₄ oxynitride with 7% N", "nominal_atomic_percent": {"Ca": 13.06, "N": 4.31, "O": 57.28, "Si": 25.35}, "how_its_cells_were_made": "The learned potential PET-MAD-S 1.6 cooled 6 melts of about 100 atoms (starting temperature 3600 to 4100 K) at 79 to 91 K/ps, with its pressure corrected to DFT's, to 45% of their starting temperature, and then to 300 K in a few ps. VASP, in r²SCAN+rVV10 without spin, then relaxed each glass's atoms and volume at 0 K. Springs kept the hot anions from pairing. So fast a quench leaves more disorder than a real glass has, and the composition may really crystallise or unmix.", "cell": "Number 2 of 6. One cell's values scatter about the glass's.", "atoms_in_the_cell": {"Ca": 13, "N": 4, "O": 57, "Si": 25}, "structure": {"method": "A learned potential's quench, last relaxed in r²SCAN+rVV10 by our DFT code.", "cubic_cell_side_angstrom": 11.016, "positions_angstrom": {"Ca": [[0.66, 5.0, 6.96], [2.37, 1.27, 7.16], [5.51, 9.58, 6.52], [0.8, 4.09, 1.36], [8.96, 4.7, 10.1], [9.24, 7.68, 7.79], [6.33, 2.26, 9.16], [5.13, 7.06, 9.79], [0.86, 9.53, 5.01], [3.31, 4.45, 8.96], [2.49, 7.99, 1.4], [9.03, 1.42, 0.45], [10.41, 1.84, 3.99]], "N": [[7.26, 8.16, 5.6], [10.96, 10.47, 2.89], [7.84, 3.7, 7.86], [8.85, 6.53, 3.85]], "O": [[5.81, 9.77, 2.39], [4.01, 1.52, 0.3], [7.71, 3.23, 0.25], [4.28, 2.49, 7.58], [2.84, 3.93, 0.13], [5.55, 4.9, 8.8], [8.51, 9.57, 9.11], [0.37, 0.67, 5.85], [9.18, 7.69, 10.6], [0.81, 7.81, 10.74], [6.2, 6.16, 3.92], [2.95, 5.75, 4.41], [9.09, 0.12, 7.12], [4.58, 8.68, 8.42], [0.23, 0.97, 8.47], [6.94, 3.08, 3.08], [6.53, 0.05, 7.83], [2.17, 0.64, 3.46], [9.54, 4.87, 5.9], [10.41, 5.61, 0.49], [7.23, 0.62, 3.87], [10.15, 2.65, 6.89], [0.37, 1.79, 1.85], [3.18, 2.86, 2.5], [3.22, 10.65, 9.55], [5.29, 3.68, 1.09], [1.67, 1.61, 10.33], [7.19, 7.64, 2.0], [2.73, 5.67, 7.05], [4.62, 4.43, 5.74], [0.42, 6.02, 4.69], [2.82, 6.56, 9.74], [3.39, 2.16, 5.13], [1.43, 3.27, 8.31], [10.46, 7.99, 1.86], [1.6, 6.04, 2.2], [8.75, 9.21, 3.49], [6.77, 8.97, 10.94], [9.08, 9.98, 0.85], [1.94, 8.1, 3.73], [8.24, 1.1, 9.47], [5.94, 2.22, 5.51], [4.68, 7.85, 0.92], [1.82, 8.68, 8.48], [10.0, 8.33, 5.71], [4.82, 0.96, 3.17], [4.75, 7.07, 5.88], [6.83, 5.6, 6.41], [3.19, 10.27, 6.9], [10.49, 3.0, 10.24], [7.73, 6.29, 8.79], [8.41, 2.61, 5.18], [2.1, 10.73, 1.01], [10.27, 4.04, 3.43], [6.89, 0.94, 1.28], [0.23, 6.56, 8.5], [7.43, 5.17, 1.77]], "Si": [[1.47, 7.29, 9.29], [6.03, 8.56, 1.36], [10.41, 1.04, 7.07], [6.23, 0.32, 2.55], [1.11, 0.39, 2.19], [1.7, 6.51, 3.72], [3.82, 3.04, 0.98], [3.23, 9.51, 8.33], [4.59, 2.88, 6.07], [3.44, 1.65, 3.56], [9.98, 5.34, 4.32], [9.82, 9.43, 2.3], [2.78, 0.57, 10.79], [8.8, 3.51, 6.53], [10.49, 7.18, 0.46], [8.36, 9.08, 10.67], [8.02, 11.0, 8.37], [3.71, 5.78, 5.81], [8.73, 8.11, 4.73], [0.61, 2.34, 9.36], [6.92, 5.14, 7.96], [6.32, 6.79, 5.43], [6.85, 3.66, 1.54], [7.44, 6.32, 2.89], [7.07, 2.15, 4.38]]}}, "density": {"method": "The volume that VASP's r²SCAN+rVV10 gave after the learned potential's quench.", "known_error": "It was 4% from the measured density (root mean square) in 45 oxide glasses and dense films.", "g_per_cm3": 2.72}, "thermal_conductivity": {"method": "Calculated by the harmonic theory of Allen and Feldman, in r²SCAN+rVV10 without spin, by our plane-wave PAW DFT code. That relaxed the cell's atoms again at its volume, to 0.003 eV/Å, and found its force constants by perturbation theory, at 500 eV and Γ. They were interpolated to 4×4×4 wavevectors, with the long-ranged forces of the Born charges. A mode's diffusivity sums its couplings to the others by the heat flux, and we gave that sum's delta function a Gaussian's standard deviation of 1.4 meV, which is four spacings of the lower half of the modes. The modes have Bose–Einstein statistics, and the structure is frozen at every temperature. Anharmonicity, the long free paths of sound waves, any electrons' heat and a film's interfaces are left out.", "known_error": "It usually reads low, and it failed its check on films. For about 55 bulk oxide glasses at room temperature, it gave a median 0.8 of the measured value, and 0.65 to 1.1 for eight in ten. About a quarter of those were measured as diffusivities, which we multiplied by our own heat capacities. For 19 oxide and nitride films the median was 0.8 too, but that range was 0.5 to 1.6, and it predicted the changes between one laboratory's films no better than assuming none. In–Zn and In–Ga–Zn oxides read 0.45 to 0.75, and no oxide of Hf or Zr could be checked. Other temperatures are nearly unchecked, and the cold values can be much lower still, as Si₃N₄'s was at 100 K.", "at_300_k_w_per_m_k": 0.858, "along_x_y_and_z_at_300_k_w_per_m_k": [0.948, 0.844, 0.782], "by_temperature_w_per_m_k": {"100 K": 0.461, "150 K": 0.623, "200 K": 0.73, "250 K": 0.804, "300 K": 0.858, "400 K": 0.931, "500 K": 0.976, "600 K": 1.01}}, "dielectric_response": {"method": "Perturbation theory in r²SCAN+rVV10 by our DFT code, on a shifted 2×2×2 mesh, with the ions' part from the harmonic modes at Γ. One soft mode can dominate that part in a cell.", "known_error": "These weren't themselves checked against measurements. In 356 oxide cells both constants were a median 2% above those of a method in VASP, whose static constant erred by about 25% against measured oxides. That one was 1.6 to 1.8 times too high for five of nine films with much La or Zr, and only 0.4 to 0.6 of the four highest measured constants, those of Nb₂O₅, SrTa₂O₆, LaLuO₃ and a bismuth borate.", "electronic_dielectric_constant": 2.65, "static_dielectric_constant": 8.01, "mean_born_charges_e": {"Ca": 2.36, "N": -2.06, "O": -1.77, "Si": 3.13}}, "run_times": ["r²SCAN+rVV10 relaxation, perturbation theory with a field and Allen–Feldman sums in our DFT code (99 atoms): 434 s on 16 vCPUs (AMD EPYC)."]}